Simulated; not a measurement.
{"formula": "Rb2Co(SO4)2·6H2O", "space_group": "P2_1/c", "property": "electric field gradients and quadrupole couplings", "method": {"name": "r²SCAN+U (U = 2.3 eV on Co)", "program": "dft", "known_error": "In our tests on 74 crystals, none a known magnet or with a U, 83 quadrupole couplings lay typically 10% from the measured ones, but small ones can be far off, and in four salts with nearly degenerate d orbitals Fe's Mössbauer splittings were mostly 1.6 to 3 times too large."}, "notes": ["The gradients are for atoms at rest. Vzz is the tensor's principal value of largest size. A coupling is the size of eQVzz/h, for the isotope's tabulated quadrupole moment Q (Stone, IAEA, INDC(NDS)-0833, 2021). A site's number counts its element's sites in the structure's order.", "The gradients are those of the magnetic state, whose order, uneven filling of the orbitals or slight distortion can give a site a gradient or an asymmetry that the structure's symmetry forbids. Where it makes a site's atoms differ, the largest is given. An NQR line leaves out the hyperfine field of that order, which would split it.", "Our tests had no ²H. Where water or a CH₃, NH₃ or NH₄ group turns, a measured coupling is an average, and can be far smaller.", "The remaining notes are on the crystal's structure and ground state.", "In our tests on oxides, the gap in r²SCAN with a U missed measured ones by 0.5 eV on average, and was about as often too wide as too narrow.", "r²SCAN+U can choose the wrong magnetic order, or give one to a crystal that really has none."], "caution": "Some of these results are doubtful; see the notes after them.", "values": {"sites": {"Rb": {"Vzz_1e21_V_per_m2": 1.5, "asymmetry": 0.77, "isotope": "87Rb", "quadrupole_coupling_size_MHz": 4.85, "highest_NQR_line_MHz": 2.66}, "Co": {"Vzz_1e21_V_per_m2": 10.7, "asymmetry": 0.16, "Vzz_axis": "at 59° to its shortest bond (to O)", "isotope": "59Co", "quadrupole_coupling_size_MHz": 108, "highest_NQR_line_MHz": 23.2}, "H1": {"Vzz_1e21_V_per_m2": 3.29, "asymmetry": 0.11, "isotope": "2H", "quadrupole_coupling_size_MHz": 0.227, "highest_NQR_line_MHz": 0.176}, "H2": {"Vzz_1e21_V_per_m2": 3.19, "asymmetry": 0.11, "isotope": "2H", "quadrupole_coupling_size_MHz": 0.22, "highest_NQR_line_MHz": 0.172}, "H3": {"Vzz_1e21_V_per_m2": 3.46, "asymmetry": 0.11, "isotope": "2H", "quadrupole_coupling_size_MHz": 0.239, "highest_NQR_line_MHz": 0.186}, "H4": {"Vzz_1e21_V_per_m2": 3.31, "asymmetry": 0.11, "isotope": "2H", "quadrupole_coupling_size_MHz": 0.229, "highest_NQR_line_MHz": 0.178}, "H5": {"Vzz_1e21_V_per_m2": 3.23, "asymmetry": 0.13, "isotope": "2H", "quadrupole_coupling_size_MHz": 0.223, "highest_NQR_line_MHz": 0.175}, "H6": {"Vzz_1e21_V_per_m2": 3.34, "asymmetry": 0.13, "isotope": "2H", "quadrupole_coupling_size_MHz": 0.231, "highest_NQR_line_MHz": 0.181}, "S": {"Vzz_1e21_V_per_m2": -0.69, "asymmetry": 0.66, "isotope": "33S", "quadrupole_coupling_size_MHz": 1.16, "highest_NQR_line_MHz": 0.62}, "O1": {"Vzz_1e21_V_per_m2": -12.5, "asymmetry": 0.76, "isotope": "17O", "quadrupole_coupling_size_MHz": 7.72, "highest_NQR_line_MHz": 2.12}, "O2": {"Vzz_1e21_V_per_m2": 13.7, "asymmetry": 0.11, "isotope": "17O", "quadrupole_coupling_size_MHz": 8.45, "highest_NQR_line_MHz": 2.53}, "O3": {"Vzz_1e21_V_per_m2": -12.7, "asymmetry": 0.82, "isotope": "17O", "quadrupole_coupling_size_MHz": 7.84, "highest_NQR_line_MHz": 2.14}, "O4": {"Vzz_1e21_V_per_m2": 13.5, "asymmetry": 0.07, "isotope": "17O", "quadrupole_coupling_size_MHz": 8.33, "highest_NQR_line_MHz": 2.5}, "O5": {"Vzz_1e21_V_per_m2": -13.0, "asymmetry": 0.68, "isotope": "17O", "quadrupole_coupling_size_MHz": 8.02, "highest_NQR_line_MHz": 2.24}, "O6": {"Vzz_1e21_V_per_m2": 13.5, "asymmetry": 0.13, "isotope": "17O", "quadrupole_coupling_size_MHz": 8.35, "highest_NQR_line_MHz": 2.5}, "O7": {"Vzz_1e21_V_per_m2": 13.4, "asymmetry": 0.09, "isotope": "17O", "quadrupole_coupling_size_MHz": 8.29, "highest_NQR_line_MHz": 2.48}}}, "structure": {"cell": {"a": 6.246, "b": 12.376, "c": 9.16, "beta": 105.53}, "sites": [["Rb", "4e", 0.3434, 0.1531, 0.6322], ["Co", "2a", 0, 0, 0], ["H", "4e", 0.0175, 0.6881, 0.649], ["H", "4e", 0.078, 0.5979, 0.7738], ["H", "4e", 0.0859, 0.1256, 0.2473], ["H", "4e", 0.3169, 0.0912, 0.2194], ["H", "4e", 0.3256, 0.644, 0.5259], ["H", "4e", 0.3372, 0.5622, 0.3985], ["S", "4e", 0.2734, 0.6369, 0.0952], ["O", "4e", 0.0168, 0.1134, 0.8286], ["O", "4e", 0.0605, 0.6752, 0.121], ["O", "4e", 0.1631, 0.1123, 0.1691], ["O", "4e", 0.2306, 0.5722, 0.9549], ["O", "4e", 0.2982, 0.5681, 0.4951], ["O", "4e", 0.3935, 0.5683, 0.2247], ["O", "4e", 0.4157, 0.7312, 0.0856]], "relaxed_in": "r²SCAN+U (U = 2.3 eV on Co)", "starting_structure": "a measured one from the Crystallography Open Database"}, "ground_state": {"method": "r²SCAN+U", "program": "dft", "energy_above_hull_meV_per_atom": 0, "magnetic_order": "ferromagnetic", "kind_of_order_is_decided_in_this_method": false}, "notes_on_the_results": {"notes": ["By Löwdin's projections, Co's d orbitals hold 7.21 electrons, and dxy + dx²−y² − (dxz + dyz)/2 − dz² is +0.37, with z along the axis of Vzz. These counts move charge from anions to cations, so they compare only between sites with like neighbours, and to about 0.03 electron. A positive imbalance makes Vzz more positive, but uneven p orbitals, which aren't counted, often outweigh it.", "Where the asymmetry is near 1, Vzz's sign and axis say little.", "The remaining notes are on the crystal's structure and ground state.", "The magnetic order is undecided, since the lowest states are too close to rank with confidence.", "The electrons with a U may settle in several states, and this is the lowest that a search found in this cell."]}, "run_times": {"this_property": ["r²SCAN+U single point with electric field gradients (62 atoms, 63 k-points, spin-polarised): 86 s on 16 vCPUs (AMD EPYC).", "r²SCAN+U single point (62 atoms, 63 k-points, spin-polarised): 98 s on 16 vCPUs (AMD EPYC).", "Together these used 49 vCPU-minutes."]}}